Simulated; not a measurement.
{"formula": "K2MgPa2Se6", "space_group": "C2/m", "property": "relaxed structure and formation energy", "method": {"name": "r²SCAN+rVV10", "program": "dft", "known_error": "On compounds of Pa to Cm in our tests, with or without rVV10, it missed over 50 measured formation enthalpies by 0.07 to 0.08 eV per atom and 147 volumes by 2.2% on average. Its competing phases and elements may have used any of our builds. Put on one zero, their energies agreed within 0.13 meV per atom in nine of ten, but about one magnetic run in fifty ended in another state."}, "notes": ["A learned potential took the relaxation's first steps, and DFT finished it. No distortion of lower symmetry was looked for, except any that an order of spins or orbitals brings, so the crystal may be unstable against one.", "The values with spin–orbit coupling rest on a further run, with no atom moved and the spins started along c. All the others leave it out. With Pa to Cm we haven't tested the coupling's effect on the formation energy against measurement, and it can differ much between functionals and between programs.", "The hull is built from a list of measured and predicted phases of these elements, in the same method. Most of those were relaxed by a learned potential and then loosely by DFT, which in a few left the potential's cell as it was.", "In our tests the cohesive energies of Th to Cm missed by up to 1 eV per atom.", "A label such as Se1 counts that element's sites, in the structure's order.", "The formation energy is relative to bcc K, hcp Mg, tetragonal Pa and trigonal Se.", "Our list of phases has no other structure of this formula, so none was compared.", "Few compounds of Pa have been made, so a missing competing phase is likelier than usual.", "A partly filled 5f shell has several states in r²SCAN, and a calculation can end in one that is up to 0.1 eV per atom above the lowest, with another gap and another ranking of the magnetic orders.", "The moments on protactinium are the spins alone, without the orbital moment, which opposes the spin and is usually as large or larger. The real moments on protactinium, and their order, may be quite different, or they may vanish.", "Protactinium has no stable isotope, so this crystal is radioactive.", "With spin–orbit coupling a gap in r²SCAN+rVV10 is usually too narrow, so it needn't be nearer the real one than the gap without.", "r²SCAN+rVV10 can choose the wrong magnetic order, or give one to a crystal that really has none."], "values": {"formation_energy_eV_per_atom": -1.59, "energy_above_hull_meV_per_atom": 30, "cohesive_energy_eV_per_atom": 4.64, "band_gap_eV": 0.78, "gap_is_direct": false, "least_direct_gap_eV": 0.8, "density_g_per_cm3": 5.05, "volume_Å3_per_atom": 31.04, "magnetic_order": "antiferromagnetic", "kind_of_order_is_decided_in_this_method": true, "net_moment_μB_per_formula_unit": 0.0, "formation_energy_with_spin_orbit_eV_per_atom": -1.589, "band_gap_with_spin_orbit_eV": 0.6, "dimensions_of_bonding": 3, "is_polar": false, "nearest_neighbours_Å": {"Mg–Se": 2.79, "Pa–Se": 2.86, "K–Se": 3.28}, "neighbours": {"K": "6 Se (2 at 3.28, 2 at 3.29 and 2 at 3.32 Å) [KSe₆ octahedron, angles 76 to 103°]", "Mg": "6 Se (2 at 2.79 and 4 at 2.83 Å) [MgSe₆ octahedron]", "Pa": "6 Se (2 at 2.86 and 4 at 2.87 Å) [PaSe₆ octahedron, angles 86 to 94°]", "Se1": "1 Mg at 2.79 Å, 2 Pa at 2.87 Å and 2 K at 3.29 Å", "Se2": "1 Mg at 2.83 Å, 2 Pa at 2.86 and 2.87 Å and 2 K at 3.28 and 3.32 Å"}, "lowest_mixture_of_other_formulas": [{"formula": "K2Pa2Se5", "space_group": "Cmce", "share_of_atoms": 0.818, "formation_energy_eV_per_atom": -1.653, "structure_is_from": "Alexandria"}, {"formula": "MgSe", "space_group": "Fm-3m", "share_of_atoms": 0.182, "formation_energy_eV_per_atom": -1.473, "structure_is_from": "the Materials Project"}], "energy_above_that_mixture_meV_per_atom": 30}, "structure": {"cell": {"a": 7.161, "b": 12.409, "c": 8.043, "beta": 107.14}, "sites": [["K", "4g", 0, 0.1663, 0], ["Mg", "2c", 0, 0, 0.5], ["Pa", "4h", 0, 0.3337, 0.5], ["Se", "4i", 0.2576, 0, 0.2988], ["Se", "8j", 0.2325, 0.1649, 0.7037]], "relaxed_in": "r²SCAN+rVV10", "before_relaxation": {"source": "a calculated one from the Alexandria database", "space_group": "C2/m", "cell": {"a": 7.145, "b": 12.377, "c": 8.24, "beta": 106.5}, "sites": [["K", "4g", 0, 0.1658, 0], ["Mg", "2c", 0, 0, 0.5], ["Pa", "4h", 0, 0.335, 0.5], ["Se", "4i", 0.2597, 0, 0.3014], ["Se", "8j", 0.2314, 0.1666, 0.6994]]}}, "notes_on_the_results": {"notes": ["Through its 6 Se, Mg shares edges with 6 Pa. Through its 6 Se, Pa shares edges with 3 Mg and 3 Pa. That count leaves out K.", "The band gap is indirect, from Γ to a point near k = (0.34, 1, −0.36). The least direct gap lies at a point near k = (0.33, 1, −0.33). r²SCAN puts the filled 5f levels of protactinium too high and the empty ones too low, so the real gap may be much wider than r²SCAN's. Here k is in the reciprocal axes of the conventional cell."]}, "run_times": {"relaxation_and_ground_state": ["The learned potential PET-MAD, first guess at the structure, which DFT may not use (11 atoms): 10 s on 4 vCPUs (AMD EPYC).", "r²SCAN+rVV10 single point (11 atoms, 30 k-points, spin-polarised): 1.7 min on 4 vCPUs (Intel Xeon).", "r²SCAN+rVV10 single point, 7 runs (spin-polarised): from 20 s (11 atoms, 96 k-points, light settings) to 1.9 min (11 atoms, 144 k-points) on 16 vCPUs, summing to 7.3 min.", "r²SCAN+rVV10 relaxation, 3 runs (11 atoms, spin-polarised): from 50 s (4×4×4 k-mesh, 2 steps) to 5.7 min (108 k-points, 7 steps) on 16 vCPUs, summing to 9.4 min.", "r²SCAN+rVV10 single point, 12 runs: from 18 s (11 atoms, 100 k-points, light settings) to 75 s (22 atoms, 60 k-points, spin-polarised, light settings) on 16 vCPUs (Intel Xeon), summing to 7.7 min.", "r²SCAN+rVV10 single point with band energies, 4 runs (11 atoms, spin-polarised): from 19 s (40 k-points, bands at 13 k-points) to 2.0 min (108 k-points, bands at 130 k-points) on 16 vCPUs (Intel Xeon), summing to 4.1 min.", "r²SCAN+rVV10+SOC single point with band energies, 2 runs (11 atoms, 40 k-points): 48 s (bands at 13 k-points) and 93 s (with a search for the band edges over many further k-points) on 16 vCPUs (Intel Xeon).", "Together these used 8.4 vCPU-hours."]}}